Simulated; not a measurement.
{"formula": "Ba4Au2O", "space_group": "P2_1/m", "property": "relaxed structure and formation energy", "method": {"name": "r²SCAN", "program": "dft", "known_error": "On alloys and other crystals with few anions or none in our tests, it missed measured formation enthalpies by 0.05 eV per atom and volumes by 1.5% on average. Its competing phases and elements may have used any of our builds. Put on one zero, their energies agreed within 0.13 meV per atom in nine of ten, but about one magnetic run in fifty ended in another state."}, "notes": ["A learned potential took the relaxation's first steps, and DFT finished it. No distortion of lower symmetry was looked for, except any that an order of spins or orbitals brings, so the crystal may be unstable against one.", "The values with spin–orbit coupling rest on a further run, with no atom moved. All the others leave it out.", "The hull is built from a list of measured and predicted phases of these elements, in the same method. Most of those were relaxed by a learned potential and then loosely by DFT, which in a few left the potential's cell as it was.", "In our tests the cohesive energies of 22 transition metals missed by 0.4 eV per atom on average, and a compound carries its elements' errors in proportion.", "The states at the Fermi level are averaged over about 0.1 eV.", "A label such as Ba1 counts that element's sites, in the structure's order.", "The formation energy is relative to bcc Ba, fcc Au and O₂ molecules.", "Our list of phases has no other structure of this formula, so none was compared."], "caution": "Some of these results are doubtful; see the notes after them.", "structure": {"cell": {"a": 7.669, "b": 7.974, "c": 9.015, "beta": 106.78}, "sites": [["Ba", "2e", 0.0544, 0.25, 0.3668], ["Ba", "2e", 0.0739, 0.25, 0.9157], ["Ba", "4f", 0.4765, 0.0131, 0.2486], ["Au", "2e", 0.7106, 0.25, 0.0482], ["Au", "2e", 0.7344, 0.25, 0.5618], ["O", "2e", 0.2539, 0.25, 0.1921]], "relaxed_in": "r²SCAN", "before_relaxation": {"source": "a calculated one from the Alexandria database", "space_group": "P2_1/m", "cell": {"a": 7.754, "b": 8.04, "c": 9.136, "beta": 106.84}, "sites": [["Ba", "2e", 0.0571, 0.25, 0.3682], ["Ba", "2e", 0.0764, 0.25, 0.9149], ["Ba", "4f", 0.4788, 0.012, 0.249], ["Au", "2e", 0.7118, 0.25, 0.048], ["Au", "2e", 0.7339, 0.25, 0.5621], ["O", "2e", 0.256, 0.25, 0.1924]]}}, "values": {"formation_energy_eV_per_atom": -1.225, "energy_above_hull_meV_per_atom": 33, "cohesive_energy_eV_per_atom": 3.77, "band_gap_eV": 0.0, "states_at_fermi_level_per_eV_per_atom": 0.54, "unenhanced_sommerfeld_coefficient_mJ_per_K2_per_mol_of_atoms": 1.27, "density_g_per_cm3": 6.04, "volume_Å3_per_atom": 37.7, "magnetic_order": "none", "formation_energy_with_spin_orbit_eV_per_atom": -1.221, "band_gap_with_spin_orbit_eV": 0.0, "states_at_fermi_level_with_spin_orbit_per_eV_per_atom": 0.47, "dimensions_of_bonding": 3, "is_polar": false, "nearest_neighbours_Å": {"Ba–O": 2.48, "Ba–Au": 3.29}, "neighbours": {"Ba1": "1 O at 2.49 Å, 4 Au (1 at 3.29, 1 at 3.41 and 2 at 4.28 Å) and 3 Ba (1 at 4.11 and 2 at 4.14 Å)", "Ba2": "1 O at 2.48 Å and 2 Au at 3.33 and 3.49 Å", "Ba3": "1 O at 2.50 Å and 4 Au at 3.38 to 3.50 Å", "Au1": "6 Ba at 3.29 to 3.45 Å [trigonal prism]", "Au2": "8 Ba (6 at 3.40 to 3.50 and 2 at 4.28 Å)", "O": "4 Ba (1 at 2.48, 1 at 2.49 and 2 at 2.50 Å) [OBa₄ tetrahedron, angles 98 to 112°]"}, "shortest_distances_of_other_pairs_Å": {"Ba–Ba": 3.78}, "lowest_mixture_of_other_formulas": [{"formula": "Ba3Au2", "space_group": "R-3", "share_of_atoms": 0.714, "formation_energy_eV_per_atom": -0.657, "structure_is_from": "the Materials Project"}, {"formula": "BaO", "space_group": "Fm-3m", "share_of_atoms": 0.286, "formation_energy_eV_per_atom": -2.759, "structure_is_from": "the Materials Project"}], "energy_above_that_mixture_meV_per_atom": 33}, "notes_on_the_results": {"notes": ["In a separate calculation of its elastic constants at 0 K, a strain lowered the structure's energy, so it came out mechanically unstable. These values are for it undistorted.", "No moments survive from a start with parallel spins."]}, "run_times": {"relaxation_and_ground_state": ["The learned potential PET-MAD, first guess at the structure, which DFT may not use (14 atoms): 9 s on 4 vCPUs (AMD EPYC).", "r²SCAN single point, 2 runs (14 atoms): 18 s (60 k-points, light settings) and 75 s (3×3×3 k-mesh, spin-polarised) on 4 vCPUs (AMD EPYC).", "r²SCAN single point (14 atoms, 60 k-points, spin-polarised, light settings): 12 s on 16 vCPUs (AMD EPYC).", "r²SCAN relaxation, 2 runs (14 atoms): 25 s (80 k-points, 6 steps) and 25 s (160 k-points, 3 steps) on 16 vCPUs (AMD EPYC).", "r²SCAN single point with band energies (14 atoms, 90 k-points, bands at 162 k-points): 22 s on 16 vCPUs (AMD EPYC).", "r²SCAN single point with density of states (14 atoms, 36 k-points, 288-point k-mesh for the density of states): 16 s on 16 vCPUs (AMD EPYC).", "r²SCAN+SOC single point with density of states (14 atoms, 36 k-points, 288-point k-mesh for the density of states): 84 s on 16 vCPUs (AMD EPYC).", "Together these used 56 vCPU-minutes."]}}